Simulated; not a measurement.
{"formula": "Sr2GdSbO6", "space_group": "P2_1/c", "property": "band gap and magnetic moments under pressure", "method": {"name": "r²SCAN, from cells of slightly less and more volume with the shape and atoms relaxed, at 0 K", "program": "dft", "known_error": "In our tests of r²SCAN on nine mostly stiff crystals without moments, the gap's dE/d ln V was on average 1.0 eV from the measured one and its dE/dP 7 meV per GPa, though a soft crystal's error per GPa can be many times that, and those tests say nothing of a magnet's slopes."}, "notes": ["The slopes leave out spin–orbit coupling, which can change them.", "The remaining notes are on the crystal's structure and ground state.", "The gap in r²SCAN is typically 20 to 30% too narrow, by our tests.", "r²SCAN can choose the wrong magnetic order, or give one to a crystal that really has none."], "caution": "The crystal's structure or ground state is in some doubt; see the notes after the results.", "values": {"gap_slope_with_pressure_meV_per_GPa": 50.8, "gap_slope_with_log_volume_eV": -7.2, "least_direct_gap_slope_with_log_volume_eV": -9.49, "log_moment_slope_with_log_volume": 0.02, "hydrostatic_bulk_modulus_GPa": 142}, "structure": {"cell": {"a": 5.841, "b": 5.915, "c": 10.124, "beta": 124.95}, "sites": [["Sr", "4e", 0.2594, 0.0367, 0.7504], ["Gd", "2a", 0, 0, 0], ["Sb", "2d", 0.5, 0, 0.5], ["O", "4e", 0.1863, 0.0241, 0.2674], ["O", "4e", 0.27, 0.6962, 0.0414], ["O", "4e", 0.3525, 0.2275, 0.0449]], "relaxed_in": "r²SCAN", "starting_structure": "a calculated one from the Open Quantum Materials Database"}, "ground_state": {"method": "r²SCAN", "program": "dft", "energy_above_hull_meV_per_atom": 0, "band_gap_eV": 4.53, "band_gap_with_spin_orbit_eV": 4.5, "magnetic_order": "antiferromagnetic", "kind_of_order_is_decided_in_this_method": false}, "notes_on_the_results": {"notes": ["With 2% less and more volume (steps of 0.02 in ln V), and the shape and atoms relaxed, in the same magnetic order, the pressure changes by +2.96 and −2.71 GPa, which is a bulk modulus of 142 GPa. Each 1% of volume changes a by 0.32%, b by 0.34% and c by 0.33%, and the angles too.", "The r²SCAN gap changes by +141 meV when squeezed and by −147 meV when stretched, so dE/d ln V is −7.20 eV and dE/dP is 50.8 meV per GPa.", "The least direct gap changes by +191 meV when squeezed and by −189 meV when stretched, so its dE/d ln V is −9.49 eV and its dE/dP is 66.9 meV per GPa.", "The integral of the spin density's size, which is 0.71 μB per atom, changes by −0.04% when squeezed and by +0.04% when stretched, so d ln m/d ln V is 0.02.", "The remaining notes are on the crystal's structure and ground state.", "Learned potentials relaxed some other structures of this formula and put them higher, and DFT didn't calculate them, so one may still be lower.", "The magnetic order is undecided, since the lowest states are too close to rank with confidence.", "The gap depends on the order: in r²SCAN and on the same k-points, another state, with a net moment of 7.0 μB per formula unit, has a gap that is 0.17 eV narrower."]}, "run_times": {"this_property": ["r²SCAN relaxation in a fixed cell, 7 runs (20 atoms, 150 k-points, spin-polarised): from 35 s (1 step) to 65 s (4 steps) on 16 vCPUs (AMD EPYC), summing to 6.0 min.", "r²SCAN single point with band energies, 3 runs (20 atoms, 150 k-points, bands at 83 k-points, spin-polarised): 37 to 39 s each on 16 vCPUs (AMD EPYC), summing to 1.9 min.", "Together these used 2.1 vCPU-hours."]}}